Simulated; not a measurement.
{"formula": "Sc2Mg7", "space_group": "P-31m", "property": "orbital make-up of the electronic states", "method": {"name": "r²SCAN, with Löwdin's projections of the states", "program": "our DFT code", "known_error": "In our tests on 61 crystals, our DFT code and VASP agreed within 0.05 eV on a centre and 1 point on a share nine times in ten, but another choice of orbitals often changes a share by 10 to 60% of itself, and typically moves a centre by 0.1 eV, or by 0.3 for an early metal's d and 0.7 for a metal's p."}, "notes": ["Our DFT code projects the states on free atoms' orbitals, made orthogonal by Löwdin's method, and our own script averages over energy, so counts and shares are approximate.", "A shell's centre is the mean energy of the middle 80% of its filled states, over all its element's atoms, and its marks are the means around their 10% and 90% points. Its count includes its share of the bonds, so a formally empty shell has one too.", "Energies are from the Fermi level, and states are counted down to −17 eV. A shell may have gaps between its marks, so its centre is a mean and needn't be a level. Weight in a distant band can pull a mark far out, and the centre too.", "Densities of states are of both spins, and are converged to about 5%, except beside narrow peaks and in dips. Those at the Fermi level are averaged over about 0.1 eV, so beside a steep edge they take in its tail.", "The d shell of Sc is wide enough to take in part of the neighbours' states, so its weight in the filled states and at the Fermi level can be too high."], "caution": "Some of these results are doubtful; see the notes after them.", "structure": {"cell": {"a": 5.579, "c": 7.769}, "sites": [["Sc", "2c", "1/3", "2/3", 0], ["Mg", "1a", 0, 0, 0], ["Mg", "6k", 0.3295, 0, 0.3323]], "relaxed_in": "r²SCAN", "starting_structure": "a calculated one from the Alexandria database"}, "values": {"filled_shells": {"Sc 3d": {"electrons_per_atom": 2.1, "centre_eV": -0.93, "lower_mark_eV": -2.6, "upper_mark_eV": -0.2}}, "states_at_the_fermi_level_per_eV_per_atom": 0.51, "mean_states_per_eV_per_atom_in_ranges_from_the_fermi_level": {"−1.5 to 0 eV": 0.58, "−0.3 to 0 eV": 0.59, "0 to 0.3 eV": 0.6, "0 to 1.5 eV": 0.76}, "shares_at_the_fermi_level_percent": {"Sc 3d": 56, "the rest": 44}, "states_at_the_fermi_level_per_eV_per_atom_of_its_element": {"Sc 3d": 1.29}}, "ground_state": {"method": "r²SCAN", "program": "our DFT code", "energy_above_hull_meV_per_atom": 48, "magnetic_order": "antiferromagnetic", "kind_of_order_is_decided_in_this_method": false}, "notes_on_the_results": {"notes": ["Within 1.5 eV of the Fermi level the density of states, per eV and atom and averaged over about 0.1 eV, is highest (1.09) at +0.85 eV. Within 1.5 eV of the Fermi level it is lowest (0.42) at the lower end of that range.", "The rest of the states lies in shells that aren't named, such as most elements' outer s, or in no orbital, as between the atoms. At the Fermi level it is so large that the named shells are a poor description. Most metals' empty p shells aren't projected on, so their neighbours' counts and shares take in part of that weight.", "The remaining notes are on the crystal's structure and ground state.", "The magnetic order is undecided, since the lowest states are too close to rank with confidence. DFT often gives a metal weak moments that the real one lacks, so this one's may not be real."]}, "run_times": {"this_property": ["Our DFT code, r²SCAN single point with density of states (18 atoms, 140 k-points, 756-point k-mesh for the density of states, spin-polarised): 3.0 min on 16 vCPUs (AMD EPYC)."]}}